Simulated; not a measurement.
{"formula": "C14H15Cl2N3Zn", "space_group": "P-1", "property": "electric field gradients and quadrupole couplings", "method": {"name": "r²SCAN+rVV10", "program": "dft", "known_error": "In our tests on 74 crystals, 83 quadrupole couplings of various elements lay typically 10% from the measured ones, and within 25% four times in five, though small ones can be far off."}, "notes": ["The gradients are for atoms at rest. Vzz is the tensor's principal value of largest size. A coupling is the size of eQVzz/h, for the isotope's tabulated quadrupole moment Q (Stone, IAEA, INDC(NDS)-0833, 2021). A site's number counts its element's sites in the structure's order.", "Our tests had no ²H, and no ¹⁴N in a molecule. Where water or a CH₃, NH₃ or NH₄ group turns, a measured coupling is an average, and can be far smaller."], "caution": "Some of these results are doubtful; see the notes after them.", "structure": {"cell": {"a": 6.877, "b": 7.239, "c": 15.157, "alpha": 93.06, "beta": 95.06, "gamma": 95.75}, "sites": [["N", "2i", 0.0067, 0.2324, 0.284], ["N", "2i", 0.1469, 0.2149, 0.4545], ["N", "2i", 0.1907, 0.7317, 0.0791], ["H", "2i", 0.0399, 0.1487, 0.8648], ["H", "2i", 0.0652, 0.3967, 0.8721], ["H", "2i", 0.1107, 0.7309, 0.2074], ["H", "2i", 0.1689, 0.2441, 0.0011], ["H", "2i", 0.1726, 0.6939, 0.3549], ["H", "2i", 0.1759, 0.2245, 0.6761], ["H", "2i", 0.2474, 0.2282, 0.1609], ["H", "2i", 0.2597, 0.7049, 0.6705], ["H", "2i", 0.3057, 0.6742, 0.5111], ["H", "2i", 0.3628, 0.7705, 0.7984], ["H", "2i", 0.3697, 0.1719, 0.5494], ["H", "2i", 0.3887, 0.6584, 0.1799], ["H", "2i", 0.4438, 0.7564, 0.9563], ["H", "2i", 0.4317, 0.5754, 0.0721], ["H", "2i", 0.495, 0.8141, 0.1076], ["Zn", "2i", 0.2837, 0.2124, 0.3412], ["C", "2i", 0.0404, 0.7451, 0.563], ["C", "2i", 0.0398, 0.7284, 0.1403], ["C", "2i", 0.0497, 0.7654, 0.8063], ["C", "2i", 0.052, 0.2427, 0.0445], ["C", "2i", 0.0816, 0.721, 0.4078], ["C", "2i", 0.0962, 0.2336, 0.1345], ["C", "2i", 0.1105, 0.7385, 0.6554], ["C", "2i", 0.1092, 0.2345, 0.6093], ["C", "2i", 0.1439, 0.7474, 0.9913], ["C", "2i", 0.1581, 0.7107, 0.4951], ["C", "2i", 0.2195, 0.2048, 0.5382], ["C", "2i", 0.2453, 0.7628, 0.8415], ["C", "2i", 0.2913, 0.7547, 0.9313], ["C", "2i", 0.3871, 0.6932, 0.111], ["Cl", "2i", 0.4448, 0.9767, 0.3065], ["Cl", "2i", 0.4591, 0.4853, 0.3327]], "relaxed_in": "r²SCAN+rVV10", "starting_structure": "a measured one from the Crystallography Open Database"}, "values": {"sites": {"N1": {"Vzz_1e21_V_per_m2": -6.54, "asymmetry": 0.12, "isotope": "14N", "quadrupole_coupling_size_MHz": 3.23, "highest_NQR_line_MHz": 2.52}, "N2": {"Vzz_1e21_V_per_m2": -6.0, "asymmetry": 0.05, "isotope": "14N", "quadrupole_coupling_size_MHz": 2.96, "highest_NQR_line_MHz": 2.26}, "N3": {"Vzz_1e21_V_per_m2": -9.82, "asymmetry": 0.04, "isotope": "14N", "quadrupole_coupling_size_MHz": 4.85, "highest_NQR_line_MHz": 3.69}, "H1": {"Vzz_1e21_V_per_m2": 2.7, "asymmetry": 0.06, "isotope": "2H", "quadrupole_coupling_size_MHz": 0.186, "highest_NQR_line_MHz": 0.143}, "H2": {"Vzz_1e21_V_per_m2": 2.66, "asymmetry": 0.06, "isotope": "2H", "quadrupole_coupling_size_MHz": 0.184, "highest_NQR_line_MHz": 0.141}, "H3": {"Vzz_1e21_V_per_m2": 2.8, "asymmetry": 0.09, "isotope": "2H", "quadrupole_coupling_size_MHz": 0.193, "highest_NQR_line_MHz": 0.149}, "H4": {"Vzz_1e21_V_per_m2": 2.95, "asymmetry": 0.1, "isotope": "2H", "quadrupole_coupling_size_MHz": 0.204, "highest_NQR_line_MHz": 0.158}, "H5": {"Vzz_1e21_V_per_m2": 2.79, "asymmetry": 0.05, "isotope": "2H", "quadrupole_coupling_size_MHz": 0.193, "highest_NQR_line_MHz": 0.147}, "H6": {"Vzz_1e21_V_per_m2": 2.88, "asymmetry": 0.06, "isotope": "2H", "quadrupole_coupling_size_MHz": 0.199, "highest_NQR_line_MHz": 0.152}, "H7": {"Vzz_1e21_V_per_m2": 2.84, "asymmetry": 0.09, "isotope": "2H", "quadrupole_coupling_size_MHz": 0.196, "highest_NQR_line_MHz": 0.151}, "H8": {"Vzz_1e21_V_per_m2": 2.64, "asymmetry": 0.1, "isotope": "2H", "quadrupole_coupling_size_MHz": 0.182, "highest_NQR_line_MHz": 0.141}, "H9": {"Vzz_1e21_V_per_m2": 2.83, "asymmetry": 0.05, "isotope": "2H", "quadrupole_coupling_size_MHz": 0.195, "highest_NQR_line_MHz": 0.149}, "H10": {"Vzz_1e21_V_per_m2": 2.82, "asymmetry": 0.09, "isotope": "2H", "quadrupole_coupling_size_MHz": 0.195, "highest_NQR_line_MHz": 0.151}, "H11": {"Vzz_1e21_V_per_m2": 2.76, "asymmetry": 0.07, "isotope": "2H", "quadrupole_coupling_size_MHz": 0.191, "highest_NQR_line_MHz": 0.147}, "H12": {"Vzz_1e21_V_per_m2": 2.71, "asymmetry": 0.1, "isotope": "2H", "quadrupole_coupling_size_MHz": 0.187, "highest_NQR_line_MHz": 0.145}, "H13": {"Vzz_1e21_V_per_m2": 2.95, "asymmetry": 0.09, "isotope": "2H", "quadrupole_coupling_size_MHz": 0.204, "highest_NQR_line_MHz": 0.157}, "H14": {"Vzz_1e21_V_per_m2": 2.71, "asymmetry": 0.06, "isotope": "2H", "quadrupole_coupling_size_MHz": 0.187, "highest_NQR_line_MHz": 0.144}, "H15": {"Vzz_1e21_V_per_m2": 2.69, "asymmetry": 0.07, "isotope": "2H", "quadrupole_coupling_size_MHz": 0.186, "highest_NQR_line_MHz": 0.143}, "Zn": {"Vzz_1e21_V_per_m2": 3.86, "asymmetry": 0.97, "isotope": "67Zn", "quadrupole_coupling_size_MHz": 11.4, "highest_NQR_line_MHz": 3.03}, "C1": {"Vzz_1e21_V_per_m2": -2.44, "asymmetry": 0.94}, "C2": {"Vzz_1e21_V_per_m2": 3.12, "asymmetry": 0.13}, "C3": {"Vzz_1e21_V_per_m2": -2.13, "asymmetry": 0.3}, "C4": {"Vzz_1e21_V_per_m2": 1.7, "asymmetry": 0.46}, "C5": {"Vzz_1e21_V_per_m2": 4.27, "asymmetry": 0.12}, "C6": {"Vzz_1e21_V_per_m2": 2.94, "asymmetry": 0.25}, "C7": {"Vzz_1e21_V_per_m2": 3.06, "asymmetry": 0.61}, "C8": {"Vzz_1e21_V_per_m2": 3.04, "asymmetry": 0.09}, "C9": {"Vzz_1e21_V_per_m2": -2.55, "asymmetry": 0.89}, "C10": {"Vzz_1e21_V_per_m2": 3.06, "asymmetry": 0.15}, "C11": {"Vzz_1e21_V_per_m2": 3.45, "asymmetry": 0.78}, "C12": {"Vzz_1e21_V_per_m2": 3.11, "asymmetry": 0.15}, "C13": {"Vzz_1e21_V_per_m2": 1.9, "asymmetry": 0.46}, "C14": {"Vzz_1e21_V_per_m2": 3.16, "asymmetry": 0.32}, "Cl1": {"Vzz_1e21_V_per_m2": 11.7, "asymmetry": 0.1, "Vzz_axis": "towards a neighbouring Zn", "isotope": "35Cl", "quadrupole_coupling_size_MHz": 23.1, "highest_NQR_line_MHz": 11.6}, "Cl2": {"Vzz_1e21_V_per_m2": 10.5, "asymmetry": 0.11, "Vzz_axis": "towards a neighbouring Zn", "isotope": "35Cl", "quadrupole_coupling_size_MHz": 20.7, "highest_NQR_line_MHz": 10.4}}}, "ground_state": {"method": "r²SCAN+rVV10", "program": "dft", "energy_above_hull_meV_per_atom": 188, "magnetic_order": "none"}, "notes_on_the_results": {"notes": ["By Löwdin's projections, Cl1's p orbital along the axis of Vzz holds 1.79 electrons, and the two across it 1.95 each on average; Cl2's p orbital along the axis of Vzz holds 1.81 electrons, and the two across it 1.95 each on average. These counts move charge from anions to cations, so they compare only between sites with like neighbours, and to about 0.03 electron. In our tests an imbalance of under 0.2 electron followed the gradient poorly.", "Where the asymmetry is near 1, Vzz's sign and axis say little.", "The remaining notes are on the crystal's structure and ground state.", "In our tests on crystals of molecules, so narrow a gap in r²SCAN+rVV10 was typically 25 to 40% narrower than HSE06's, which may itself be too narrow."]}, "run_times": {"this_property": ["r²SCAN+rVV10 single point with electric field gradients (70 atoms, 60 k-points): 51 s on 16 vCPUs (Intel Xeon).", "r²SCAN+rVV10 single point (70 atoms, 60 k-points): 1.9 min on 16 vCPUs (Intel Xeon).", "Together these used 43 vCPU-minutes."]}}